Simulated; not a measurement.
{"what": "The passage of one Fe atom through monolayer 1H-MoSe₂ with one Se vacancy in the upper face.", "series": ["Metals through monolayer 1H-MoSe₂ with one Se vacancy in the upper face (the metal changes)", "Fe through openings in monolayer 1H-MoSe₂ (the opening changes)", "Fe through sheets with one chalcogen vacancy in the upper face (the sheet changes)"], "method": "Plane-wave PAW DFT in our DFT code, with a smooth cutoff about 510 eV, Gaussian smearing of 0.01 eV, a dipole correction and a search for lower electronic states at each minimum and top. Structures, and every value that names no other method, are from r²SCAN+rVV10 on Γ alone, at its own lattice constant. The values of HSE06+rVV10, rev-vdW-DF2, RPBE are single points at those structures, and not their own minima or saddles. HSE06's rVV10 has our DFT code's own fitted damping. RPBE has no dispersion. Each value under energies includes the change that r²SCAN+rVV10 gave on a Γ-centred 3×3 k-mesh. The periodic cell is neutral, with one guest, and the sheet free-standing, with no substrate, metal film or field. Energies are static, with no zero-point or thermal terms, and with collinear spin and no spin–orbit coupling.", "search": "The learned potential PET-MAD-S 1.6 proposed the structures: it dropped the atom on up to ten spots of each face (or of one, where they're alike) and put it at 16 random places in the sheet, all within 2.5 Å of the defect's middle, and relaxed 11 ways through, of which 3 had their minima relaxed in DFT. The minima and tops given here were then relaxed in r²SCAN+rVV10, with every atom free and the cell fixed, the tops by a climbing elastic band. The atom was also dropped into the widest channel, and straight over the potential's best landing, in r²SCAN+rVV10 itself. The path is the lowest over all those hops, which may be joined through copies by symmetry. Hops that looked far lower than the highest weren't climbed. No path was tried on which the atom stays behind in place of one of the sheet's, so a lower route may exist.", "lab_check": "The barriers are unchecked, as we found no measured one for a metal's passage through a known opening. Against related measurements, mostly on supported sheets or bulk crystals, r²SCAN+rVV10 missed two of our marks. Taking a top under the free atom's energy plus 0.3 eV as passable, it gave 4 of 5 reported outcomes (3 of them inferred with DFT's help), but not the only one that was blocked, Au at bilayer silica. For K on graphene it gave a binding 46% (0.46 eV) stronger, and a height just over 7% lower, than those on graphite, against marks of 25% and 7%. It met our marks on 6 bond lengths in graphene's holes (1.2% off on average; 4 are EXAFS fits of N-doped carbon powders) and on adatoms' sites and magnetism (5 of 6 right, but not Co's site).", "known_errors": "The search can miss a lower path or minimum. A second one, with other random starts and twice the effort, moved 5 of 58 random cases' barriers by over 0.1 eV: one down by 0.4 eV (53%), and four up by 8 to 14%. Another learned potential led DFT to a barrier over 0.1 eV lower in 2 of 27 (by 4 to 5%), and to such a deeper minimum in 1 of 28 (by 7% of its binding). Cells about twice as large moved 10 barriers by 0.05 eV on average (1.5% of their mean, but 45% of the smallest), and their binding energies by up to 7%, though the cases that depend most on the k-mesh weren't among them. In 4 cases VASP, on the same structures, differed by up to 0.02 eV in the barrier (at most 8%) and up to 0.13 eV in the binding energy (29% of that one).", "definitions": "A minimum counts if the guest has pulled none of the sheet's atoms from its place and lies within 3.3 Å of the defect's axis, or else only where no other was found. A landing is the lowest such one that an atom dropped from that side relaxed into, which can lie within the sheet, or at which the proposed paths stopped at over 2.2 Å from the middle on that side, if the way from there has the same top. A barrier is the path's top over that landing, so it leaves out the energy to get away again afterwards. The binding energy is the free atom's and the empty sheet's, less that of the deepest minimum that counts, which needn't lie on the path. A height is over the sheet's middle plane, as that lies about the atom. The solid metal is bcc Fe.", "empty_sheet": {"cell": "Mo27Se53", "unstrained_lattice_constant_A": 3.304, "faces_are_alike": false, "widest_straight_channel_radius_to_the_nuclei_A": 1.83, "cell_moment_muB": {"r²SCAN+rVV10": 0.0, "HSE06+rVV10": 0.0, "rev-vdW-DF2": 0.0, "RPBE": 0.0}, "highest_filled_and_lowest_empty_level_from_the_upper_vacuum_eV": {"r²SCAN+rVV10": [-5.6, -4.42], "HSE06+rVV10": [-5.84, -4.23]}, "about": "This is the lowest form that was found from starts near the plain cut. One whose atoms have hopped to other sites could be lower.", "largest_move_as_the_opening_relaxed_A": 0.16}, "free_atom_moment_muB": {"r²SCAN+rVV10": 4.0, "HSE06+rVV10": 4.0, "rev-vdW-DF2": 4.0, "RPBE": 4.0}, "energies": {"barrier_from_above_eV": {"r²SCAN+rVV10": 2.61, "HSE06+rVV10": 2.44, "rev-vdW-DF2": 2.68, "RPBE": 2.53}, "barrier_from_below_eV": {"r²SCAN+rVV10": 0.63, "HSE06+rVV10": 0.4, "rev-vdW-DF2": 0.79, "RPBE": 0.7}, "binding_energy_eV": {"r²SCAN+rVV10": 3.91, "HSE06+rVV10": 3.54, "rev-vdW-DF2": 3.77, "RPBE": 3.08}, "top_over_the_free_atom_eV": {"r²SCAN+rVV10": -1.31, "HSE06+rVV10": -1.1, "rev-vdW-DF2": -1.09, "RPBE": -0.55}, "deepest_minimum_over_the_solid_metal_eV": {"r²SCAN+rVV10": 0.97}, "top_over_the_solid_metal_eV": {"r²SCAN+rVV10": 3.58}, "deepest_minimum_over_an_adatom_on_the_perfect_sheet_eV": {"r²SCAN+rVV10": -2.24, "HSE06+rVV10": -2.81, "rev-vdW-DF2": -1.91, "RPBE": -1.91}, "top_over_an_adatom_on_the_perfect_sheet_eV": {"r²SCAN+rVV10": 0.36, "HSE06+rVV10": -0.37, "rev-vdW-DF2": 0.76, "RPBE": 0.62}}, "agreement": {"barrier_from_above": "The 4 functionals span 0.24 eV (9% of r²SCAN+rVV10's value), and agree on the sign.", "binding_energy": "The 4 functionals span 0.83 eV (21% of r²SCAN+rVV10's value), and agree on the sign.", "top_over_the_free_atom": "The 4 functionals span 0.76 eV (58% of r²SCAN+rVV10's value), and agree on the sign."}, "rates": {"about": "log₁₀ of the passages a second of an atom at the upper landing, by Arrhenius's law with an assumed, and not calculated, attempt frequency of 10¹³ per second. It leaves out getting away on the far side, and the atom's leaving by easier ways.", "at_100_C": {"r²SCAN+rVV10": -22.3, "HSE06+rVV10": -20.0, "rev-vdW-DF2": -23.2, "RPBE": -21.2, "spread_in_decades": 3.2}, "at_400_C": {"r²SCAN+rVV10": -6.5, "HSE06+rVV10": -5.3, "rev-vdW-DF2": -7.1, "RPBE": -5.9, "spread_in_decades": 1.8}}, "landing_from_above": {"height_A": 1.72, "nearest_neighbours_A": {"Mo": [2.55, 2.56, 2.6]}, "guest_hirshfeld_moment_muB": 3.33, "guest_bader_charge_e": 0.39, "largest_move_of_a_sheet_atom_A": 0.13, "cell_moment_muB": {"r²SCAN+rVV10": 4.0, "HSE06+rVV10": 4.0, "rev-vdW-DF2": 4.0, "RPBE": 4.0}, "highest_filled_and_lowest_empty_level_from_the_upper_vacuum_eV": {"r²SCAN+rVV10": [-4.73, -4.33], "HSE06+rVV10": [-5.13, -4.2]}}, "landing_from_below": {"height_A": -2.68, "nearest_neighbours_A": {"Se": [2.31, 2.31, 2.34], "Mo": [2.64]}, "guest_hirshfeld_moment_muB": 2.89, "guest_bader_charge_e": 0.68, "largest_move_of_a_sheet_atom_A": 0.24, "cell_moment_muB": {"r²SCAN+rVV10": 2.0, "HSE06+rVV10": 2.0, "rev-vdW-DF2": 2.0, "RPBE": 2.0}, "highest_filled_and_lowest_empty_level_from_the_upper_vacuum_eV": {"r²SCAN+rVV10": [-5.0, -4.4], "HSE06+rVV10": [-5.42, -4.29]}}, "top_of_the_path": {"height_A": -3.07, "nearest_neighbours_A": {"Se": [2.29, 2.29]}, "guest_hirshfeld_moment_muB": 2.96, "guest_bader_charge_e": 0.69, "largest_move_of_a_sheet_atom_A": 0.17, "cell_moment_muB": {"r²SCAN+rVV10": 4.0, "HSE06+rVV10": 4.0, "rev-vdW-DF2": 2.0, "RPBE": 2.0}, "highest_filled_and_lowest_empty_level_from_the_upper_vacuum_eV": {"r²SCAN+rVV10": [-4.97, -4.33], "HSE06+rVV10": [-5.43, -4.18]}, "energy_of_bending_the_sheet_alone_eV": 0.31}, "path": {"about": "From above to below, in r²SCAN+rVV10, without the finer mesh. Energies count from the landing from above, and the images' include the smearing's entropy.", "steps": [{"minimum_eV": 0.0, "height_A": 1.72, "nearest_neighbours_A": {"Mo": [2.55, 2.56, 2.6]}}, {"hop": "climbed", "top_eV": 2.61, "images_height_A": [1.72, 1.13, 0.32, -0.43, -1.11, -1.63, -2.61, -3.07, -3.04, -2.67], "images_eV": [0.0, 0.62, 1.7, 2.23, 2.14, 2.19, 2.17, 2.61, 2.17, 2.01], "images_cell_moment_muB": [4.0, 2.0, 2.0, 2.0, 2.0, 2.0, 2.0, 4.0, 2.0, 2.0], "its_dips_relaxed": [{"minimum_eV": 2.06, "height_A": -1.53, "nearest_neighbours_A": {"Se": [2.24, 2.24, 2.25], "Mo": [2.51, 2.52, 2.53]}}, {"minimum_eV": 2.16, "height_A": -2.6, "nearest_neighbours_A": {"Se": [2.26, 2.26, 2.28]}}]}, {"minimum_eV": 1.98, "height_A": -2.68, "nearest_neighbours_A": {"Se": [2.31, 2.31, 2.34], "Mo": [2.64]}}], "crosses_this_far_from_the_axis_A": 1.6, "higher_paths_tops_eV": [2.91, 3.42]}, "structures": {"about": "Cartesian positions in Å, from r²SCAN+rVV10, of the guest and of 24 of the sheet's atoms about its way.", "cell": [[14.866, 8.583, 0.0], [-14.866, 8.583, 0.0], [0.0, 0.0, 17.0]], "empty": ["Mo 3.26 -1.88 -0.04", "Se 4.91 -2.83 1.65", "Se 4.95 -2.86 -1.65", "Mo 1.57 0.90 -0.10", "Se 3.19 0.00 1.62", "Se 3.29 0.02 -1.70", "Mo 4.93 0.95 0.00", "Mo -1.57 0.90 -0.10", "Se 0.00 0.00 -1.81", "Se -1.60 2.76 1.62", "Se -1.66 2.84 -1.70", "Mo 0.00 3.77 -0.04", "Se 1.60 2.76 1.62", "Se 1.66 2.84 -1.70", "Mo 3.29 3.79 0.00", "Mo -3.26 -1.88 -0.04", "Se -1.59 -2.76 1.62", "Se -1.63 -2.86 -1.70", "Mo 1.64 -4.75 0.00", "Mo 0.00 -1.81 -0.10", "Se 1.59 -2.76 1.62", "Se 1.63 -2.86 -1.70", "Se -3.19 0.00 1.62", "Se -3.29 0.02 -1.70"], "landing_from_above": ["Fe 0.14 -0.08 1.62", "Mo 3.28 -1.89 -0.03", "Se 4.92 -2.84 1.66", "Se 4.96 -2.87 -1.64", "Mo 1.65 1.01 -0.13", "Se 3.20 0.02 1.62", "Se 3.33 -0.01 -1.71", "Mo 4.93 0.95 0.00", "Mo -1.59 0.91 -0.06", "Se 0.02 -0.01 -1.76", "Se -1.58 2.79 1.64", "Se -1.65 2.85 -1.69", "Mo 0.01 3.81 -0.03", "Se 1.62 2.83 1.63", "Se 1.66 2.92 -1.74", "Mo 3.29 3.82 -0.01", "Mo -3.29 -1.91 -0.03", "Se -1.64 -2.82 1.63", "Se -1.70 -2.90 -1.74", "Mo 1.64 -4.75 0.00", "Mo -0.05 -1.93 -0.13", "Se 1.58 -2.78 1.62", "Se 1.67 -2.88 -1.71", "Se -3.20 -0.03 1.64", "Se -3.30 0.00 -1.69"], "landing_from_below": ["Fe 1.66 0.96 -2.87", "Mo 3.27 -1.93 -0.09", "Se 4.90 -2.83 1.64", "Se 4.99 -2.90 -1.66", "Mo 1.53 0.88 -0.23", "Se 3.13 0.00 1.51", "Se 3.45 -0.05 -1.81", "Mo 4.94 0.97 -0.01", "Mo -1.58 1.00 -0.15", "Se -0.19 -0.11 -1.92", "Se -1.59 2.79 1.61", "Se -1.71 2.90 -1.75", "Mo -0.04 3.80 -0.09", "Se 1.56 2.71 1.51", "Se 1.67 3.01 -1.81", "Mo 3.32 3.79 -0.01", "Mo -3.27 -1.89 -0.02", "Se -1.55 -2.76 1.59", "Se -1.66 -2.90 -1.69", "Mo 1.65 -4.76 -0.01", "Mo 0.07 -1.87 -0.15", "Se 1.62 -2.77 1.60", "Se 1.66 -2.93 -1.75", "Se -3.16 0.04 1.60", "Se -3.35 0.01 -1.69"], "top_of_the_path": ["Fe 1.67 -0.17 -3.16", "Mo 3.31 -1.93 -0.05", "Se 4.93 -2.85 1.66", "Se 5.00 -2.89 -1.65", "Mo 1.56 0.88 -0.15", "Se 3.19 -0.01 1.57", "Se 3.42 -0.02 -1.70", "Mo 4.97 0.98 0.01", "Mo -1.66 1.01 -0.13", "Se -0.17 -0.02 -1.79", "Se -1.61 2.81 1.62", "Se -1.71 2.91 -1.74", "Mo -0.01 3.78 -0.06", "Se 1.57 2.72 1.57", "Se 1.66 2.83 -1.74", "Mo 3.29 3.77 -0.01", "Mo -3.28 -1.89 -0.02", "Se -1.56 -2.76 1.59", "Se -1.67 -2.88 -1.71", "Mo 1.65 -4.75 -0.03", "Mo 0.05 -1.88 -0.15", "Se 1.62 -2.78 1.60", "Se 1.68 -2.87 -1.77", "Se -3.20 0.03 1.61", "Se -3.37 0.01 -1.69"]}, "run_times": ["relaxation with r²SCAN+rVV10 in our DFT code (3 atoms): 7 s on 8 vCPUs (AMD EPYC).", "starting structures, relaxed by the learned potential PET-MAD-S 1.6 (80 atoms): 46 s on 4 vCPUs (AMD EPYC).", "r²SCAN+rVV10 relaxations in our DFT code, with searches for lower electronic states, 32 runs (80 to 81 atoms): 147 to 2,186 s each on 16 vCPUs (AMD EPYC, Intel Xeon).", "a search for resting places and paths, by the learned potential PET-MAD-S 1.6 (81 atoms): 1,027 s on 8 vCPUs (Intel Xeon).", "r²SCAN+rVV10 climbing elastic band in our DFT code, with a search for lower electronic states at its top, 5 runs (81 atoms): 2,730 to 9,526 s each on 16 vCPUs (AMD EPYC, Intel Xeon).", "single points in our DFT code, with searches for lower electronic states, by r²SCAN+rVV10, rev-vdW-DF2, RPBE, 5 runs (1 to 81 atoms): 396 to 2,606 s each on 16 vCPUs (AMD EPYC, Intel Xeon).", "HSE06+rVV10 single point in our DFT code, started from r²SCAN+rVV10's, with searches for lower electronic states, 2 runs (81 atoms): 60 to 244 s each on one H100.", "HSE06+rVV10 single point in our DFT code, started from r²SCAN+rVV10's, with searches for lower electronic states (81 atoms): 8,124 s on 16 vCPUs (AMD EPYC).", "single points in our DFT code, with searches for lower electronic states, by r²SCAN+rVV10 (80 atoms): 254 s on 16 vCPUs (AMD EPYC).", "HSE06+rVV10 single point in our DFT code, started from r²SCAN+rVV10's, with searches for lower electronic states, 2 runs (1 to 80 atoms): 28 to 55 s each on one H200.", "r²SCAN+rVV10 relaxation of the solid metal in our DFT code (1 atoms): 9 s on 8 vCPUs (AMD EPYC)."]}